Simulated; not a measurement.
{"formula": "Ba2Mg(BO3)2", "space_group": "R-3m", "property": "surface energy and band edges", "of": {"face": "(0 0 0 1)", "termination": "Ba, with BO3 at 0.55 Å beneath it as cut"}, "method": {"name": "r²SCAN on a slab, with HSE06 for the band edges that are marked so", "program": "dft", "known_error": "In our tests on ten faces, ionisation energies were on average 0.4 eV off in HSE06 and 0.8 in r²SCAN, and up to 1.1 and 1.7 too low (MgO), and seven faces' affinities 0.3 and 0.4 eV off on average, and up to 0.9 and 1.2; the surface energy is untested."}, "notes": ["The cut breaks 24.2 Ba–O (2.98 Å) bonds per nm², for the two new faces together.", "The slab is bare and stoichiometric. A learned potential (PET-OMat) chose its cut and starting positions, from which r²SCAN relaxed it, with its middle held. A reconstruction may have been missed.", "The remaining notes are on the crystal's structure and ground state.", "The gap in r²SCAN is typically 20 to 30% too narrow, by our tests."], "structure": {"cell": {"a": 5.352, "c": 16.563}, "sites": [["Ba", "6c", 0, 0, 0.2238], ["Mg", "3a", 0, 0, 0], ["B", "6c", 0, 0, 0.4101], ["O", "18h", 0.1495, 0.8505, 0.5908]], "relaxed_in": "r²SCAN", "starting_structure": "a measured one from the Crystallography Open Database", "slab": {"atoms": 33, "thickness_A": 16.6, "surface_cell": {"a": 5.35, "b": 5.35, "gamma": 120.0}}}, "values": {"surface_energy_J_per_m2": 0.44, "ionisation_energy_eV": 3.6, "electron_affinity_eV": -1.99, "ionisation_energy_hse06_eV": 4.4, "electron_affinity_hse06_eV": -2.21, "tensile_surface_stress_averaged_over_directions_N_per_m": -0.1, "outer_atoms_move_out_from_slab_middle_A": {"Ba": -0.17}}, "ground_state": {"method": "r²SCAN", "program": "dft", "energy_above_hull_meV_per_atom": 0, "magnetic_order": "none"}, "notes_on_the_results": {"notes": ["The slab's lowest empty level lies 2.3 eV below the crystal's conduction band. It isn't counted as a state of the face, since it is bound by under 0.7 eV, if at all, and so probably spreads into the vacuum."]}, "run_times": {"this_property": ["The learned potential PET-OMat, first guess at the structure, which DFT may not use (11 atoms): 10 s on 4 vCPUs (AMD EPYC).", "The learned potential PET-OMat, screening and relaxations of candidate slabs, 3 runs (at most 128 atoms): from 1.7 min (1 face) to 7.6 min (12 faces) on 16 vCPUs (AMD EPYC), summing to 12 min.", "r²SCAN relaxation in a fixed cell (22 atoms, 9 k-points, cell with vacuum, 4 steps): 15 s on 4 vCPUs (AMD EPYC).", "r²SCAN relaxation in a fixed cell, 5 runs (cell with vacuum): from 8 s (33 atoms, 9 k-points, 4 steps) to 72 s (99 atoms, 6 k-points, 7 steps) on 16 vCPUs (AMD EPYC), summing to 2.9 min.", "r²SCAN single point, 7 runs: from 5 s (11 atoms, 80 k-points) to 34 s (66 atoms, 3 k-points, cell with vacuum) on 4 vCPUs (AMD EPYC), summing to 1.7 min.", "r²SCAN single point, 5 runs (cell with vacuum): from 10 s (44 atoms, 9 k-points) to 37 s (99 atoms, 8 k-points) on 16 vCPUs (AMD EPYC), summing to 1.9 min.", "r²SCAN single point with band energies, 3 runs (cell with vacuum): from 10 s (33 atoms, 16 k-points, bands at 12 k-points) to 81 s (99 atoms, 8 k-points, bands at 18 k-points) on 16 vCPUs (AMD EPYC), summing to 2.3 min.", "r²SCAN single point with band energies, 2 runs (11 atoms, bands at 1 k-point): 6 s (50 k-points) and 7 s (4×4×4 k-mesh) on 4 vCPUs (AMD EPYC).", "HSE06 single point with band energies (11 atoms, 50 k-points, bands at 1 k-point): 11 s on 16 vCPUs (AMD EPYC).", "HSE06 single point, 3 runs (cell with vacuum): from 34 s (22 atoms, 9 k-points) to 16 min (66 atoms, 3 k-points) on 16 vCPUs (AMD EPYC), summing to 29 min.", "Together these used 13 vCPU-hours.", "These runs were for 3 cuts of its faces together."]}}